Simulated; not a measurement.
{"formula": "CaCeGeO5", "space_group": "C2/c", "property": "vacancy", "of": {"defect": "Ce vacancy", "charge": 0}, "method": {"name": "r²SCAN supercell, relaxed in a fixed cell", "program": "dft", "known_error": "In 25 pure metals the vacancy's energy was 0.3 eV from the measured one on average and up to 1.1 eV off, and five vacancies other than O's in compounds with a gap were 0.2 to 1.1 eV too low; no alloy or metallic compound was checked, and of magnetic compounds only two oxides, whose O vacancies were 0.3 and 0.9 eV too high."}, "notes": ["Only the neutral defect was calculated, though in a crystal with a gap a charged one may cost less.", "The remaining notes are on the crystal's structure and ground state.", "The gap in r²SCAN is typically 20 to 30% too narrow, by our tests."], "caution": "Some of these results are doubtful; see the notes after them.", "values": {"formation_energy_with_its_atom_put_in_its_element_eV": null, "element_as": null, "change_of_net_moment_muB": null}, "structure": {"cell": {"a": 6.909, "b": 9.438, "c": 7.694, "beta": 110.45}, "sites": [["Ca", "4e", 0, 0.3422, 0.25], ["Ce", "4a", 0, 0, 0], ["Ge", "4e", 0, 0.6785, 0.25], ["O", "4e", 0, 0.0999, 0.25], ["O", "8f", 0.1324, 0.2104, 0.6453], ["O", "8f", 0.1595, 0.4391, 0.9165]], "relaxed_in": "r²SCAN", "starting_structure": "a calculated one from the Alexandria database"}, "ground_state": {"method": "r²SCAN", "program": "dft", "energy_above_hull_meV_per_atom": 103, "magnetic_order": "none"}, "notes_on_the_results": {"notes": ["Another defect let the crystal relax to a form that is 14 meV per atom lower, so the crystal is unstable at 0 K, and these numbers are for the undistorted form.", "Its energy isn't settled. Of the 41 atoms over 5.0 Å away, it moves 3 by more than the 0.5 Å that is allowed. The largest such move is Ca's 0.77 Å, so the supercell may be too small for it, or the crystal unstable. With the atom put back, the supercell doesn't return to the crystal's state, but stays 0.80 eV above it. In a supercell of 80 atoms that repeats every 10.6 Å, the calculation gave 13.65 eV for the vacancy, against fcc Ce (space group Fm-3m). Relaxed again without the vacancy, the supercell stays 0.80 eV above the undistorted crystal, so the vacancy is set against the undistorted one, with only 0.05 eV taken off for that. A lone vacancy's energy in this crystal may be very different, so nothing here counts as a value. A learned potential (PET-OMat) finds the crystal itself ready to distort, which may be its own error, so DFT started from the undistorted crystal. There was no general search for other minima, and one may be lower. Nine further starting structures for DFT had a new bond or two between the vacancy's anions, or one anion moved into the empty site. One of the second kind gave the lowest form."]}, "run_times": {"this_property": ["The learned potential PET-OMat, relaxations of a supercell with a vacancy (79 atoms, 1 defect position): 2.0 min on 16 vCPUs (AMD EPYC).", "r²SCAN relaxation in a fixed cell, 12 runs (8 k-points): from 40 s (79 atoms, 12 steps) to 7.5 min (79 atoms, 25 steps) on 16 vCPUs, summing to 25 min.", "r²SCAN single point, 25 runs: from 26 s to 2.1 min (both of those: 79 atoms, 8 k-points, spin-polarised) on 16 vCPUs, summing to 23 min.", "r²SCAN single point, 2 runs (16 atoms): 22 s (40 k-points) and 35 s (90 k-points) on 4 vCPUs (Intel Xeon).", "Together these used 13 vCPU-hours.", "Its runs, timed or not, include those on the perfect crystal, but not any shared ones behind its element's energy."]}}